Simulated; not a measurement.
{"formula": "K2CrO4", "space_group": "Pnma", "property": "the optical frequencies, with the atoms that move in each", "method": {"name": "lattice dynamics at Γ, starting from the crystal as relaxed in revTPSS", "program": "VASP 6.6.1", "run_in": "revTPSS", "as_run": ["VASP calculated the vibrations at Γ from displacements in revTPSS, for the relaxed crystal."], "in_general": "The harmonic frequencies at the zone centre of the primitive cell are calculated in the ground state's own method and magnetic order, for a metal or an insulator. They leave out the longitudinal shift, anharmonicity and the rest of the zone, so they can't show that a crystal is stable. Against 15 or more crystals' measurements, r²SCAN's and HSE06's highest frequency was typically 2 or 3% off, more if soft. Our DFT code gives the force constants, or VASP the forces on displaced atoms, from which our own scripts take them. The scripts impose the crystal's symmetry and the acoustic sum rule, and find the modes."}, "notes": ["VASP calculated the vibrations at Γ from displacements in revTPSS, for the relaxed crystal."], "caution": "Some of these results are doubtful; see the notes after them.", "values": {"lowest_optical_vibration_at_Γ_in_cm⁻¹": -13, "highest_vibration_at_Γ_without_the_longitudinal_shift_in_cm⁻¹": 942}, "structure": {"cell": {"a": 7.717, "b": 5.951, "c": 10.513}, "sites": [["K", "4c", 0.009, 0.25, 0.1982], ["K", "4c", 0.3347, 0.25, 0.9198], ["Cr", "4c", 0.273, 0.25, 0.578], ["O", "4c", 0.1976, 0.25, 0.4302], ["O", "4c", 0.4862, 0.25, 0.5772], ["O", "8d", 0.2004, 0.0232, 0.6516]], "relaxed_in": "revTPSS", "starting_structure": "a measured one from the Crystallography Open Database"}, "notes_on_the_results": {"notes": ["Optical vibrations at Γ in cm⁻¹, each with the element that has the largest share of its kinetic energy: 13i (53% O), 33 (57% O), 34 (80% O), 47 (59% O), 47 (89% O), 52 (44% K), 54 (69% O), 55 (65% K), 60 (63% O), 64 (58% K), 71 (79% K), 76 (37% K), 77 (73% O), 80 (78% K), 82 (67% K), 86 (37% K), 87 (54% O), 90 (41% O), 91 (59% K), 91 (48% O), 97 (73% K), 101 (49% K), 101 (52% O), 103 (55% K), 104 (89% O), 104 (43% O), 106 (51% O), 110 (64% K), 111 (64% O), 112 (50% O), 116 (50% K), 121 (85% K), 124 (63% K), 126 (53% O), 127 (70% K), 128 (55% K), 130 (50% O), 135 (68% K), 138 (73% K), 143 (76% K), 145 (68% K), 148 (81% K), 152 (59% K), 159 (85% K), 163 (92% K), 339 (100% O), 341 (99% O), 344 (99% O), 345 (100% O), 346 (100% O), 349 (100% O), 349 (99% O), 355 (100% O), 381 (76% O), 383 (76% O), 385 (78% O), 386 (76% O), 386 (79% O), 387 (78% O), 388 (78% O), 393 (78% O), 398 (78% O), 399 (80% O), 401 (81% O), 402 (78% O), 876 (77% O), 877 (93% O), 879 (97% O), 880 (96% O), 887 (88% O), 891 (66% O), 892 (66% O), 892 (66% O), 894 (66% O), 894 (72% O), 898 (69% O), 906 (69% O), 920 (66% O), 923 (68% O), 935 (66% O), 942 (68% O). In a polar crystal these are the transverse frequencies.", "The lowest frequency is too near zero to tell whether the crystal would distort, since for such a vibration a real one under 27 cm⁻¹ can't be told from an imaginary one.", "By site, the lowest vibration's kinetic energy is 34% O2, 22% K2, 18% O3, 14% Cr and 11% K1.", "With an imaginary vibration, no element's frequency in step with its copies is given, nor the root mean square of all."], "on_the_method": {"caveats": ["The lowest frequency is too near zero to tell whether the crystal would distort, since for such a vibration a real one under 27 cm⁻¹ can't be told from an imaginary one."]}}, "run_times": {"this_calculation": ["VASP, revTPSS forces in one displaced cell for Γ phonons, 26 runs (28 atoms, 24 k-points): 4.8 to 16 min each on 16 vCPUs, summing to 3.9 h."]}}